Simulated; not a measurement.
{"formula": "Ba4Ir3O10", "space_group": "P2_1/c", "property": "band gap", "method": {"name": "HSE06, without phonons or spin–orbit coupling", "program": "dft", "known_error": "We have no test on such magnets, and in our tests on 44 magnetic insulators of 3d metals HSE06 missed the measured gap by 0.7 eV on average."}, "notes": ["The least direct gap is taken within one spin.", "In our tests on eight semiconductors of Ru or Ir, HSE06's gaps were 0.3 eV wider than measured on average, and r²SCAN's were the nearer in six.", "HSE06's band edges were sought on its k-mesh, at points where the ground state's bands lie at or near their edges, and where its own levels pointed to a narrower gap. So a place that symmetry doesn't fix is usually taken from those bands, and is only rough.", "HSE06 with spin–orbit coupling isn't set up here for magnets.", "Spin–orbit coupling, which is left out, may change this gap.", "An atomic sphere holds only a third to three quarters of a 4d or 5d ion's spin.", "Coordinates of k are in the reciprocal axes of the conventional cell.", "The remaining notes are on the crystal's structure and ground state.", "Without a U, r²SCAN can turn an insulating oxide or halide with moments into a metal.", "r²SCAN can give a metal moments that are too large, or that the real one lacks, and can choose the wrong order."], "caution": "Some of these results are doubtful; see the notes after them.", "values": {"band_gap_eV": 0.68, "gap_type": "indirect", "valence_top_at": "zone-boundary point k = (0.5, 0, 0)", "conduction_bottom_at": "near k = (0.07, 0.16, 0.48)", "least_direct_gap_eV": 0.74, "least_direct_gap_at": "zone-boundary point k = (0.5, 0, 0)", "band_gap_with_spin_orbit_eV": null, "sizes_of_the_largest_moments_within_atomic_spheres_μB": {"Ir": 0.28}}, "structure": {"cell": {"a": 7.274, "b": 13.117, "c": 5.786, "beta": 112.56}, "sites": [["Ba", "4e", 0.0833, 0.1374, 0.5354], ["Ba", "4e", 0.4843, 0.1103, 0.2381], ["Ir", "2a", 0, 0, 0], ["Ir", "4e", 0.2412, 0.6499, 0.6332], ["O", "4e", 0.0741, 0.151, 0.0224], ["O", "4e", 0.2224, 0.5256, 0.8393], ["O", "4e", 0.2114, 0.5416, 0.3662], ["O", "4e", 0.2367, 0.7273, 0.9318], ["O", "4e", 0.4695, 0.1491, 0.7296]], "relaxed_in": "r²SCAN", "starting_structure": "a measured one from the Crystallography Open Database"}, "ground_state": {"method": "r²SCAN", "program": "dft", "energy_above_hull_meV_per_atom": 0, "band_gap_eV": 0.0, "band_gap_with_spin_orbit_eV": 0.0, "magnetic_order": "ferromagnetic", "kind_of_order_is_decided_in_this_method": false}, "notes_on_the_results": {"notes": ["Both edges belong to the minority spin.", "HSE06 can hold up moments and open a false gap in a compound of a 4d or 5d metal that is really a metal, as many ruthenates and molybdates are.", "The structure was relaxed as a metal's, since r²SCAN leaves it no gap.", "The remaining notes are on the crystal's structure and ground state.", "The magnetic order is undecided, since the lowest states are too close to rank with confidence.", "Spin–orbit coupling takes the ground state's density of states at the Fermi level from 0.24 to 0.36 per eV per atom.", "Spin–orbit coupling takes the ground state's largest spin moment from 0.21 to 0.08 μB."]}, "run_times": {"this_property": ["HSE06 single point with band energies, 3 runs (34 atoms, 40 k-points, spin-polarised): from 14 min (bands at 8 k-points) to 34 min (bands at 5 k-points) on 32 vCPUs (AMD EPYC), summing to 72 min.", "PBEsol+U single point, 6 runs (34 atoms, 6 k-points, spin-polarised): 43 to 57 s each on 4 vCPUs (Intel Xeon), summing to 4.9 min.", "PBEsol+U search for the lowest filling of the orbitals (34 atoms, 6 k-points, spin-polarised, light settings): 4.4 min on 4 vCPUs (Intel Xeon).", "Together these used 39 vCPU-hours."]}}